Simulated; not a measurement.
{"formula": "K3NaAg2H6", "space_group": "P-3m1", "property": "electric field gradients and quadrupole couplings", "method": {"name": "r²SCAN", "program": "dft", "known_error": "In our tests on 74 crystals, 83 quadrupole couplings of various elements lay typically 10% from the measured ones, and within 25% four times in five, though small ones can be far off."}, "notes": ["The gradients are for atoms at rest. Vzz is the tensor's principal value of largest size. A coupling is the size of eQVzz/h, for the isotope's tabulated quadrupole moment Q (Stone, IAEA, INDC(NDS)-0833, 2021). A site's number counts its element's sites in the structure's order.", "Our tests had no ²H.", "The remaining notes are on the crystal's structure and ground state.", "The gap in r²SCAN is typically 20 to 30% too narrow, by our tests."], "structure": {"cell": {"a": 6.131, "c": 7.074}, "sites": [["K", "1a", 0, 0, 0], ["K", "2d", "1/3", "2/3", 0.2861], ["Na", "1b", 0, 0, 0.5], ["Ag", "2d", "1/3", "2/3", 0.7347], ["H", "6i", 0.1676, 0.8324, 0.7234]], "relaxed_in": "r²SCAN", "starting_structure": "a calculated one from the Alexandria database"}, "values": {"sites": {"K1": {"Vzz_1e21_V_per_m2": -2.12, "asymmetry": 0.0, "isotope": "39K", "quadrupole_coupling_size_MHz": 3.09, "highest_NQR_line_MHz": 1.55}, "K2": {"Vzz_1e21_V_per_m2": 2.91, "asymmetry": 0.0, "isotope": "39K", "quadrupole_coupling_size_MHz": 4.24, "highest_NQR_line_MHz": 2.12}, "Na": {"Vzz_1e21_V_per_m2": -0.32, "asymmetry": 0.0, "Vzz_axis": "along c", "isotope": "23Na", "quadrupole_coupling_size_MHz": 0.812, "highest_NQR_line_MHz": 0.406}, "Ag": {"Vzz_1e21_V_per_m2": 37.0, "asymmetry": 0.0}, "H": {"Vzz_1e21_V_per_m2": 0.66, "asymmetry": 0.21, "isotope": "2H", "quadrupole_coupling_size_MHz": 0.046, "highest_NQR_line_MHz": 0.037}}}, "ground_state": {"method": "r²SCAN", "program": "dft", "energy_above_hull_meV_per_atom": 47, "magnetic_order": "none"}, "run_times": {"this_property": ["r²SCAN single point with electric field gradients (12 atoms, 180 k-points): 11 s on 4 vCPUs (Intel Xeon)."]}}